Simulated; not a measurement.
{"reaction": "Ag(acnac) → Ag + acnac", "what": "Loss of acnac from (4-methylamino-3-penten-2-onato)silver as a radical, in the gas", "ligands": {"acnac": "4-methylamino-3-penten-2-onato"}, "about": "Each species is calculated as one uncharged molecule in vacuum, in its lowest form found, whatever its form in a real solid, liquid or vapour. Molecules are chosen to fill series, and some have never been made.", "series": ["Loss of acnac from M(acnac) as a radical, in the gas", "Loss of X from AgX as a radical, in the gas"], "method": {"program": "The DFT code, in Gaussian basis sets, with all electrons and scalar relativity (X2C).", "structures": "Shapes, conformers and spins were searched with the learned potential OrbMol-v2. The lowest few of each spin were then relaxed in PBE0-D3(BJ), which also gave the harmonic vibrations. That used x2c-TZVPPall on C and H, and the energies' basis on other atoms.", "energies": "Single points on those structures, each with a search for lower electronic states, in x2c-TZVPPall (quadruple zeta from K on) with added diffuse functions, and with no counterpoise correction. Open shells are unrestricted, and so is a singlet where that lowers it. Each species has the spin that is lowest in ωB97M-V, which is the main method. ωB97M(2) is a double hybrid. Its second-order term can fail badly for a partly filled d shell, above all in the first row.", "CCSD(T)": "On restricted Hartree–Fock orbitals, in x2c-TZVPPall, plus MP2's change on going to x2c-QZVPPall with added diffuse functions. Hf to Hg instead have cc-pwCVTZ-PP and cc-pwCVQZ-PP, with core potentials. The valence is correlated, with any shells just under it, and the rest is frozen. It isn't extrapolated to a complete basis.", "thermal_terms": "An ideal gas at 1 bar, of rigid rotors with PBE0-D3(BJ)'s unscaled harmonic vibrations. The entropy of modes under about 100 cm⁻¹ is damped by Grimme's formula. Only one conformer counts, so entropies and free energies of floppy molecules are rough. All the methods share these terms, and the spin–orbit shift.", "charges_and_bond_orders": "Intrinsic charges and spin populations come from the DFT code's own form of intrinsic atomic orbitals, and bond orders are Wiberg–Mayer indices in similar orbitals.", "spin_orbit_coupling": "Its shift is that of self-consistent two-component PBE0, in a triple-zeta basis with spin–orbit core potentials on heavy atoms. A light degenerate radical has its first-order lowering instead, and a free F, Cl or Br atom has its hydride's shift plus that lowering (an atom's from the DFT code's built-in PBE atom)."}, "check_against_measurements": "This reaction counts as unchecked, as the check had too few cases like it. On 30 measured transition metals' bond enthalpies (nearly all to F, Cl or methyl, and none of them to Zr or Hf), ωB97M-V is off by a mean of 18 kJ/mol (4.8%), and passes the marks that were set beforehand.", "check_of_the_search": "Of 139 random reactions that were searched again, with 2.5 times the effort and other random starts, 0 of 263 species and 2 of 32 saddles came out over 4 kJ/mol lower. The largest fall in a barrier was 41 kJ/mol (13%). The reaction enthalpies moved by a mean of 0.1 kJ/mol (0.04%). That leaves out 1 whose repeat hadn't ended.", "products_less_reactants": {"enthalpy_at_298_K_kJ_per_mol": {"ωB97M-V": 226.6, "PBE0-D3(BJ)": 202.5, "r²SCAN-D4": 209.6, "ωB97M(2)": 228.2, "CCSD(T)": 223.0}, "agreement": "The 5 values agree on its sign. They span 26 kJ/mol, or 11% of ωB97M-V's.", "its_parts_kJ_per_mol": {"ωB97M-V electronic energy": 231.8, "spin–orbit shift": 0.8, "PBE0-D3(BJ) zero-point energy": -8.8, "heating to 298 K": 2.9}, "PBE0-D3(BJ)_entropy_at_298_K_J_per_mol_K": 142, "ωB97M-V_Gibbs_energy_at_1_bar_kJ_per_mol": {"298 K": 184, "500 K": 155, "700 K": 127}, "D3(BJ)_dispersion's_part_of_PBE0's_value_kJ_per_mol": 11.4}, "the_broken_bond_in_PBE0-D3(BJ)": {"ligand": "acnac", "binds": "by 2 of its 2 possible donor atoms", "distances_Å": {"Ag–N": 2.136, "Ag–O": 2.163}, "sum_of_those_bonds'_orders": 0.6, "ligand's_intrinsic_charge_e": -0.69, "ligand's_Bader_charge_e": -0.62, "electronic_energy_to_part_the_unrelaxed_fragments_kJ_per_mol": 267, "their_relaxation_afterwards_kJ_per_mol": {"the rest": 0, "the ligand": -61}}, "ceilings_on_the_rate": {"method": "A rough ceiling, as no path was searched: the equilibrium constant, times the rate at which the two products would rejoin if every collision of hard spheres 5 Å across did so, and at most kT/h. A barrier to rejoining, a change of spin or the need to line up makes the real rate lower, perhaps by powers of ten. It's the forward rate alone, in the high-pressure limit, so a small molecule at a reactor's pressure can be far slower, and a surface far faster. The rates aren't checked against measurements, and an error of 10 kJ/mol changes one 8-fold at 300 °C. The methods share their entropies, whose error can be tenfold too, and isn't in the spread.", "200 °C": {"log10_of_the_rate_per_s": {"ωB97M-V": -7.9, "PBE0-D3(BJ)": -5.2, "r²SCAN-D4": -6.0, "ωB97M(2)": -8.0, "CCSD(T)": -7.5}, "spread_across_methods_in_powers_of_ten": 2.8, "in_ωB97M-V": {"set_by": "the products' parting", "ΔH_kJ_per_mol": 227, "log10_of_the_prefactor_of_exp(−ΔH/RT)_per_s": 17.2}}, "300 °C": {"log10_of_the_rate_per_s": {"ωB97M-V": -3.5, "PBE0-D3(BJ)": -1.3, "r²SCAN-D4": -2.0, "ωB97M(2)": -3.7, "CCSD(T)": -3.2}, "spread_across_methods_in_powers_of_ten": 2.3, "in_ωB97M-V": {"set_by": "the products' parting", "ΔH_kJ_per_mol": 227, "log10_of_the_prefactor_of_exp(−ΔH/RT)_per_s": 17.1}}, "400 °C": {"log10_of_the_rate_per_s": {"ωB97M-V": -0.5, "PBE0-D3(BJ)": 1.4, "r²SCAN-D4": 0.8, "ωB97M(2)": -0.6, "CCSD(T)": -0.2}, "spread_across_methods_in_powers_of_ten": 2.0, "in_ωB97M-V": {"set_by": "the products' parting", "ΔH_kJ_per_mol": 227, "log10_of_the_prefactor_of_exp(−ΔH/RT)_per_s": 17.1}}}, "species": [{"species": "Ag(acnac)", "name": "(4-methylamino-3-penten-2-onato)silver", "formula": "C6H10AgNO", "spin": "singlet", "spins_tried": ["singlet", "triplet"], "starts_relaxed": {"by the learned potential": 30, "by DFT, until clearly higher": 3}, "in_PBE0-D3(BJ)": {"bonds_to_the_centre": [{"ligand": "acnac", "count": 1, "binds": "by 2 of its 2 possible donor atoms", "distances_Å": {"Ag–N": 2.136, "Ag–O": 2.163}, "sum_of_those_bonds'_orders": 0.6, "ligand's_intrinsic_charge_e": -0.69}], "angles_degrees": {"N–Ag–O": [99]}, "centre's_charge_e": {"intrinsic": 0.69, "Bader": 0.61}, "dipole_moment_D": 2.62, "highest_filled_level_eV": -5.59, "orbital_gap_eV": 3.83, "zero_point_energy_kJ_per_mol": 400.0, "entropy_at_298_K_J_per_mol_K": 435, "strongest_harmonic_infrared_bands_[cm⁻¹,km/mol]": [[1433, 187], [1462, 162], [1526, 569], [1557, 184], [1626, 330]], "atoms_Å": "Ag 0.000 0.000 0.000; C 4.258 -1.025 0.306; C 2.922 -0.385 0.020; N 1.838 -0.987 0.456; C 1.968 -2.226 1.190; C 2.990 0.831 -0.710; C 2.035 1.741 -1.183; C 2.555 2.941 -1.936; O 0.771 1.712 -1.073; H 5.074 -0.433 -0.099; H 4.413 -1.137 1.382; H 4.309 -2.027 -0.127; H 2.453 -3.013 0.601; H 0.980 -2.588 1.467; H 2.545 -2.106 2.114; H 4.003 1.118 -0.955; H 2.224 3.849 -1.428; H 2.110 2.953 -2.933; H 3.640 2.955 -2.027"}}, {"species": "Ag", "name": "silver atom", "formula": "Ag", "spin": "doublet", "⟨S²⟩_in_ωB97M-V": 0.75, "in_PBE0-D3(BJ)": {"centre's_intrinsic_spin_population": 1.0, "dipole_moment_D": 0.0, "highest_filled_level_eV": -5.29, "orbital_gap_eV": 2.48, "zero_point_energy_kJ_per_mol": 0.0, "entropy_at_298_K_J_per_mol_K": 173, "atoms_Å": "Ag 0.000 0.000 0.000"}}, {"species": "acnac", "name": "the neutral radical of the 4-methylamino-3-penten-2-onato ligand", "formula": "C6H10NO", "smiles": "C[N]C(C)=CC(C)=O", "spin": "doublet", "⟨S²⟩_in_ωB97M-V": 0.788}], "run_times": ["search over shapes, conformers and spins, with the learned potential OrbMol-v2, 2 runs (18 to 19 atoms): 53 to 97 s each on 4 vCPUs (AMD EPYC, Intel Xeon).", "PBE0-D3(BJ) relaxations and vibrations, in the DFT code, 2 runs (18 to 19 atoms): 93 to 447 s each on 8 vCPUs (AMD EPYC).", "single points in four functionals, with PBE0's charges and bond orders, in the DFT code, 2 runs (18 to 19 atoms): 47 to 237 s each on 8 vCPUs (AMD EPYC).", "PBE0-D3(BJ) relaxations and vibrations, in the DFT code (1 atoms): 11 s on 4 vCPUs (AMD EPYC).", "single points in four functionals, with PBE0's charges and bond orders, in the DFT code (1 atoms): 19 s on 4 vCPUs (AMD EPYC).", "PBE0 single points without and with spin–orbit coupling, in the DFT code (19 atoms): 23 s on 8 vCPUs (AMD EPYC).", "CCSD(T) in a triple-zeta basis, and MP2 in a quadruple-zeta one, in the DFT code, 2 runs (18 to 19 atoms): 531 to 730 s each on 32 vCPUs (AMD EPYC).", "PBE0 single points without and with spin–orbit coupling, in the DFT code, 2 runs (1 to 18 atoms): 4 to 147 s each on 4 vCPUs (AMD EPYC).", "CCSD(T) in a triple-zeta basis, and MP2 in a quadruple-zeta one, in the DFT code (1 atoms): 6 s on 4 vCPUs (AMD EPYC).", "CCSD(T) in a triple-zeta basis, and MP2 in a quadruple-zeta one, in the DFT code, in which at least one calculation stopped for want of memory (18 atoms): 170 s on 16 vCPUs (AMD EPYC).", "PBE0-D3(BJ) single points of the two unrelaxed fragments, in the DFT code (18 atoms): 17 s on 4 vCPUs (AMD EPYC)."]}